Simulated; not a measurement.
{"formula": "Ba4Ta2O9", "space_group": "P6_3/m", "property": "point defect", "of": {"defect": "W on Ta's site"}, "method": {"name": "HSE06 supercell at one k-point, with the atoms held where r²SCAN left them after a search in PBEsol, and corrected for its size", "program": "VASP 6.6.1, with our DFT code for the band gap and the permittivities, and pydefect 0.10.1 for the correction", "known_error": "Twenty donors' levels were 0.13 eV from measured ones on average, but the eight deeper than 0.1 eV were 0.3 off and the worst 1.2."}, "notes": ["Charges from +1 to −3 were calculated, in a supercell of 90 atoms whose images lie 10.6 Å apart. There, at one mean-value k-point, away from Γ, VASP relaxed 19 defect structures with PBEsol, and then, with r²SCAN, the best at each charge that the defect held. A relaxation stops, often at its first step in the second functional, once it is predicted to gain under 4 meV more in the first or 8 meV in the second, and that gain is counted. One that runs out of steps may have up to 50 meV left. The size correction (after Kumagai and Oba) uses a static permittivity of 13.6 to 18.7 by axis.", "Where W has a partly filled d or f shell, its levels are less sure, since its structures and spins come from semilocal functionals, and a hybrid too can misplace such a shell.", "Each charge's spin was chosen at a k-point that splits degenerate levels, and in PBEsol unless another came close there, so a higher one may be the true one. Only the nearest neighbours are listed, so longer bonds may be left out.", "In such a compound of Ta, HSE06's gap may be too wide as well as too narrow, and the levels' depths err with it.", "Spin–orbit coupling is left out, though it is strong in the 5d shell of W, so any level or spin that involves that shell is less sure.", "The remaining notes are on the crystal's structure and ground state.", "In a wide-gap oxide of Ti, V, Nb, Ta, Mo or W, the gap in r²SCAN is typically 0 to 15% below the measured edge of absorption, by our tests."], "caution": "Some of these results are doubtful; see the notes after them.", "values": {"host_band_gap_eV": 5.59, "stable_charges": null, "transition_levels": [{"charges": "+1/0", "above_valence_band_eV": 4.05, "below_conduction_band_eV": 1.54}, {"charges": "0/-1", "above_valence_band_eV": 4.63, "below_conduction_band_eV": 0.96}, {"charges": "-1/-3", "above_valence_band_eV": null, "below_conduction_band_eV": null}]}, "structure": {"cell": {"a": 6.095, "c": 16.528}, "sites": [["Ba", "2a", 0, 0, 0.25], ["Ba", "2b", 0, 0, 0], ["Ba", "4f", "1/3", "2/3", 0.1336], ["Ta", "4f", "1/3", "2/3", 0.6596], ["O", "6h", 0.4738, 0.046, 0.25], ["O", "12i", 0.1089, 0.3562, 0.6084]], "relaxed_in": "r²SCAN", "starting_structure": "a calculated one from the Materials Project"}, "ground_state": {"method": "r²SCAN", "program": "our DFT code", "energy_above_hull_meV_per_atom": 0, "magnetic_order": "none"}, "notes_on_the_results": {"notes": ["VASP then ran HSE06 on five of the defect's structures and on the perfect cell, with the atoms held. Those are the states that were stable in r²SCAN or might become so, with any other spin that lay lowest in PBEsol but that neither of the two could hold, and the hybrid hasn't tested any other charge. The valence-band top is the perfect cell's highest level, moved by r²SCAN's step from its k-point to the true top, and the gap of 5.6 eV is HSE06's by our DFT code. These values leave out spin–orbit coupling, which hardly changes the ground state's gap.", "The study in r²SCAN has these doubts. At a charge of −3, but for the move of the conduction-band bottom to HSE06's, electrons are bound hardly more deeply than in the perfect crystal, if at all, and may lie on the host. So that charge isn't counted. Whether a charge more negative than −1 is stable isn't known, since that turns on an energy that this method can't give. The hybrid ran only on its structures, so a level beside a charge of −3 isn't settled here either.", "As the Fermi level rises through the gap, the defect's charge seems to go from +1 to 0, then −1, then −3. (+1/0) lies 4.05 eV above the valence-band top and 1.54 eV below the conduction-band bottom. (0/−1) lies 4.63 eV above the valence-band top and 0.96 eV below the conduction-band bottom. (−1/−3) isn't settled, and came out 5.14 eV above the valence-band top and 0.45 eV below the conduction-band bottom. It takes more than one electron at once (negative U), and there the charge −2 lies 0.20 eV higher.", "Counting from the valence-band top, the study from r²SCAN's energies, in the same gap, has (+1/0) at 4.08 eV; (0/−1) at 4.57 eV; (−1/−3) at 5.10 eV. Not all of that study's levels are settled.", "At a charge of +1, it has 6 O at 1.82 to 2.08 Å, where Ta had 6 O at 1.89 to 2.15 Å. At a charge of 0, with one unpaired electron and 72% of the atoms' spin on one W, it has 6 O at 1.87 to 2.12 Å, where Ta had 6 O at 1.89 to 2.15 Å. At a charge of −1, it has 6 O at 1.91 to 2.13 Å, where Ta had 6 O at 1.89 to 2.15 Å. At a charge of −3, with two unpaired electrons and 46% of the atoms' spin on one W, it has 6 O at 1.95 to 2.19 Å, where Ta had 6 O at 1.89 to 2.15 Å.", "The remaining notes are on the crystal's structure and ground state.", "The crystal's relaxation began in space group P2_1/c with 60 atoms in the primitive cell, and ended within 0.03 Å of the higher symmetry of space group P6_3/m."]}, "run_times": {"this_property": ["Our DFT code, HSE06 single point with band energies (30 atoms, 18 k-points, bands at 1 k-point): 2.2 min on 16 vCPUs (AMD EPYC).", "Our DFT code, r²SCAN single point with band energies (30 atoms, 50 k-points, bands at 4 k-points): 20 s on 4 vCPUs (AMD EPYC).", "Our DFT code, r²SCAN DFPT Γ-point phonons, permittivity and Born charges with their ground state (30 atoms, 32 k-points, further k-points of its own for the field's response): 2.1 min on 16 vCPUs (AMD EPYC).", "pydefect, finite-size charge corrections, 24 runs: 2 to 4 s each on 4 vCPUs (AMD EPYC), summing to 66 s.", "Its runs, timed or not, include those on the perfect crystal, and the semilocal search for the defect's structures."]}}